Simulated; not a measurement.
{"formula": "GaSb", "space_group": "P6_3mc", "property": "point defect", "of": {"defect": "C on Sb's site"}, "method": {"name": "r²SCAN+rVV10 supercell at one k-point, searched from several starting structures in PBEsol, corrected for its size, and set against HSE06's band edges", "program": "VASP 6.6.1, with our DFT code for the band edges and the permittivity, and pydefect 0.10.1 for the correction", "known_error": "Twenty-four acceptors' levels were 0.26 eV from measured ones on average, and mostly too deep; formation energies were 0.5 eV off for Schottky and Frenkel pairs, nearly all in halides, and a like calculation of neutral oxygen vacancies was 0.8 eV off."}, "notes": ["Charges from +1 to −1 were calculated, in a supercell of 48 atoms whose images lie 11.2 Å apart. There, at one mean-value k-point, away from Γ, VASP relaxed ten defect structures with PBEsol, and then, with r²SCAN+rVV10, the best at each charge that the defect held. A relaxation stops, often at its first step in the second functional, once it is predicted to gain under 4 meV more in the first or 8 meV in the second, and that gain is counted. One that runs out of steps may have up to 50 meV left. The size correction (after Kumagai and Oba) uses a static permittivity of 14.8 to 15.3 by axis. Across a direct gap of only 0.45 eV that permittivity may be too large, and so the correction too small.", "Only the nearest neighbours are listed, so longer bonds may be left out.", "The remaining notes are on the crystal's structure and ground state.", "The ground state's two gaps alone don't show whether spin–orbit coupling has inverted the bands.", "With spin–orbit coupling a gap in r²SCAN+rVV10 is usually too narrow, unless the bands are inverted, so it needn't be nearer the real one than the gap without."], "caution": "Some of these results are doubtful; see the notes after them.", "structure": {"cell": {"a": 4.301, "c": 7.094}, "sites": [["Ga", "2b", "1/3", "2/3", 0], ["Sb", "2b", "1/3", "2/3", 0.3737]], "relaxed_in": "r²SCAN+rVV10", "starting_structure": "a calculated one from the Materials Project"}, "values": {"host_band_gap_eV": 0.74, "stable_charges": [0, -1], "transition_levels": [{"charges": "0/-1", "above_valence_band_eV": 0.02, "below_conduction_band_eV": 0.72, "kind": "shallow acceptor"}], "formation_energy_with_fermi_level_at_valence_band_top_eV": {"0": 2.25, "-1": 2.27}, "formation_energy_with_fermi_level_in_mid_gap_eV": 1.9, "growth_for_these_energies": {"favours_the_defect": "most", "chemical_potentials_from_elements_at_0_K_eV": {"C": 0.0, "Sb": -0.39}, "in_equilibrium_with": ["elemental C", "elemental Ga"]}}, "ground_state": {"method": "r²SCAN+rVV10", "program": "our DFT code", "energy_above_hull_meV_per_atom": 12, "magnetic_order": "none"}, "notes_on_the_results": {"notes": ["Aligned by the mean electrostatic potential, HSE06's valence-band top lies 0.13 eV below r²SCAN+rVV10's, and its conduction-band bottom 0.20 eV above r²SCAN+rVV10's, whose gap is 0.41 eV with the supercell's settings. These values leave out spin–orbit coupling, which narrows the ground state's gap by 0.23 eV. Unless it is said below, a deep level stays put while those edges move, so its depth changes by that edge's shift.", "The level (0/−1) is shallow: no deeper state of its hole was found by a search that began in PBEsol, and a hydrogen-like model with a calculated band mass of 0.36 free-electron masses binds it by roughly 0.022 eV.", "At a charge of −1, it has 4 Ga at 2.07 Å, where Sb had 4 Ga at 2.64 Å.", "With the Fermi level at the valence-band top, the formation energy is 4.73 eV at a charge of +1. By these runs that charge is never stable, and in a larger cell the defect may not keep it.", "The remaining notes are on the crystal's structure and ground state.", "The crystal lies 12 meV per atom above another structure of this formula, one from the Materials Project in space group F-43m.", "In r²SCAN+rVV10, a gap as narrow as this crystal's is often half the real one, or less."]}, "run_times": {"this_property": ["Our DFT code, r²SCAN single point, 2 runs (4 atoms): 6 s (108 k-points) and 9 s (486 k-points) on 4 vCPUs.", "Our DFT code, r²SCAN single point with band energies, 2 runs (4 atoms, 245 k-points): 7 s (bands at 15 k-points) and 12 s (bands at 112 k-points) on 4 vCPUs (Intel Xeon).", "Our DFT code, HSE06 single point with band energies (4 atoms, 196 k-points, bands at 2 k-points): 27 s on 16 vCPUs (AMD EPYC).", "Our DFT code, r²SCAN single point with band energies (4 atoms, 196 k-points, bands at 4 k-points): 6 s on 4 vCPUs (AMD EPYC).", "Our DFT code, r²SCAN DFPT Γ-point phonons, permittivity and Born charges with their ground state (4 atoms, 486 k-points, 1,568-point k-mesh for the density and further k-points of its own for the field's response): 68 s on 16 vCPUs (AMD EPYC).", "pydefect, finite-size charge corrections, 9 runs: 2 to 3 s each on 4 vCPUs (AMD EPYC), summing to 19 s.", "Its runs, timed or not, include those on the perfect crystal, and any on an element, but not those behind its hull of competing phases."]}}